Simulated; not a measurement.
{"fragment": "cyclo[C(CH2CH3)CH2CH2CHCHCH]", "formula": "C8H12", "face": "Ru(10-11)", "about": "Part of a network of reactions for the thermal atomic layer deposition of Ru on itself. The slab was cut from the crystal at rev-vdW-DF2's lattice (a = 2.711, c = 4.276 Å), and is 6.5 Å thick, with its lowest 50% of atoms held. In rev-vdW-DF2 its surface energy is 10% above that of the lowest face that was tried, (0001). In rev-vdW-DF2's tests of this slab with Cl, CO and an adatom, a finer k-mesh than the energies' moved an energy of adsorption by up to 0.02 eV (1.0%), a wider cell (where the site was the same) by 0.008 eV (0.4%), and more held layers by 0.09 eV (4.8%), where the percentages are of those energies' mean size.", "method": "Plane-wave PAW DFT. rev-vdW-DF2 made the structures and vibrations, from starts that learned potentials proposed, and r²SCAN+rVV10, optB88-vdW and RPBE are single points on those structures. optB88-vdW is close kin to rev-vdW-DF2, so their agreement shows little, and RPBE has no dispersion, so it binds large fragments too weakly. A star marks what is adsorbed. Each fragment is alone in its cell on a clean face, where a film that grows is crowded and rough. Energies are electronic, with no zero-point energy unless they say so. The slab is Ru56, with its lowest 28 atoms held, in a cell of 0.93 nm² by 25 Å, with a dipole correction. Its k-mesh is 2×2 shifted for structures and 3×3 for energies, which are extrapolated from a Gaussian smearing of 0.2 eV. Each energy had a search for lower electronic states. rev-vdW-DF2's also tested for a magnet, and the other methods have spin only where it found one. Free molecules and solids were relaxed in rev-vdW-DF2 too, in cells and meshes of their own, and each method has one cutoff for them and the slab. Atoms count as bonded within 1.22 times the sum of their covalent radii plus 0.1 Å, and hollows of different stacking aren't told apart. Wavenumbers are with the slab held still, so by the reduced mass the stretch of a bond to one of its atoms is too low, by up to about half where that atom is much the lighter.", "search": "The learned potential PET-MAD relaxed 112 starts, which were made by docking it at random sites. It then tried 96 changes to the lowest. Another learned potential relaxed 144 more starts. DFT relaxed 5 of the proposed structures.", "known_errors": ["Against 9 binding energies of H, O and small molecules on Ru, Rh and Ir, derived from measurements, the mean absolute error was 0.33 eV (29% of the mean size) in rev-vdW-DF2, 0.49 (43%) in r²SCAN+rVV10, 0.33 (29%) in optB88-vdW and 0.29 (25%) in RPBE. In rev-vdW-DF2, all of them were too strong. RPBE's error is mostly that of NH₃ and two alkanes, which it binds too weakly or not at all. In rev-vdW-DF2, 7 differences between them of over 0.2 eV (0.61 on average) were 25% off, and 100% had the right sign. So rev-vdW-DF2 missed our pass mark (0.2 eV and 25%, with differences under 50% off and 85% right in sign). Trends between faces are barely tested. No measured case had a halogen, a precursor or a large ligand, or was on Mo or a compound.", "A random 75 early fragments were searched again, about three times as hard and from another seed. In rev-vdW-DF2 that found a state over 0.1 eV lower (3% of a mean formation energy) in 6 of them, by at most 0.8 eV. The larger ones among them had had about 50 to 65 starts on PET-MAD, where later ones have 112."], "first_starts_that_became_something_else_on_PET-MAD": {"cyclo[C(CH2CH3)CCHCHCH2CH2]* + H*": 11, "cyclo[C(CH2CH3)CH2CH2CHCCH]* + H*": 4, "cyclo[C(CH2CH3)CH2CH2CCHCH]* + H*": 2, "cyclo[C(CH2CH3)CH2CH2CH(CH)CH]*": 2}, "adsorption_energy_eV": {"reaction": "cyclo[C(CH2CH3)CH2CH2CHCHCH](g) → cyclo[C(CH2CH3)CH2CH2CHCHCH]*", "rev-vdW-DF2": -2.85, "r²SCAN+rVV10": -3.28, "optB88-vdW": -2.66, "RPBE": -0.8, "range": "2.48 eV, 103% of their mean size (0.62 eV without RPBE)", "signs": "agree"}, "formation_energy_eV": {"reaction": "8 CH4(g) → cyclo[C(CH2CH3)CH2CH2CHCHCH]* + 10 H2(g)", "rev-vdW-DF2": 4.78, "r²SCAN+rVV10": 5.36, "optB88-vdW": 4.92, "RPBE": 7.89, "range": "3.11 eV, 54% of their mean size (0.58 eV without RPBE)", "signs": "agree"}, "desorption": {"about": "Whole, by detailed balance with an ideal gas, assuming that every collision sticks with no barrier, on 15 sites a nm². It may react sooner. The adsorbate's atoms vibrate harmonically on a rigid slab, with imaginary modes and those under 50 cm⁻¹ raised to that, which understates the entropy of what is loosely bound.", "°C": [200, 300, 400], "rev-vdW-DF2_zero_point_change_on_adsorbing_eV": -0.12, "free_energy_of_adsorption_at_10_Pa_eV": {"rev-vdW-DF2": [-1.51, -1.21, -0.91], "r²SCAN+rVV10": [-1.95, -1.65, -1.35], "optB88-vdW": [-1.33, -1.03, -0.73], "RPBE": [0.54, 0.84, 1.13]}, "log10_rate_constant_per_s": {"rev-vdW-DF2": [-12.2, -6.8, -3.0], "r²SCAN+rVV10": [-16.8, -10.6, -6.3], "optB88-vdW": [-10.2, -5.2, -1.7], "RPBE": [9.6, 11.2, 12.3], "range": [26.4, 21.8, 18.6], "range_without_RPBE": [6.6, 5.4, 4.6]}}, "in_rev-vdW-DF2": {"bonded": "C to 1 Ru (×5); H to 1 Ru", "bonds_to_the_slab_Å": {"C8–Ru(s)": [2.17], "C9–Ru(s)": [2.29], "C11–Ru(s)": [2.16], "C13–Ru(s)": [2.2], "C15–Ru(s)": [2.33], "H17–Ru(s)": [1.78]}, "own_bonds_Å": {"C1–C5": 1.53, "C5–C8": 1.52, "C8–C9": 1.44, "C9–C11": 1.46, "C11–C13": 1.46, "C13–C15": 1.48, "C15–H17": 1.28, "C8–C18": 1.52, "C15–C18": 1.53}, "bader_charge_e": -0.34, "bader_charges_e": {"C1": 0.03, "C5": 0.05, "C8": -0.1, "C9": -0.15, "C11": -0.11, "C13": -0.12, "C15": -0.06, "C18": 0.06}, "work_function_eV": {"clean": 5.2, "with_it": 3.97}, "d_band_centre_of_the_bonded_atoms_when_clean_eV": -1.38, "largest_move_of_a_slab_atom_Å": 0.15, "wavenumbers_cm-1": "45 78 104 127 144 202 206 250 311 337 358 394 451 492 527 567 669 691 756 769 792 833 871 904 923 938 956 1011 1031 1048 1064 1109 1123 1185 1211 1236 1262 1280 1310 1325 1338 1350 1360 1372 1381 1421 1442 1445 1650 2638 2869 2903 2932 2938 2950 2973 2981 3007 3011 3023", "poses_and_their_eV_above_it_on_the_structures_mesh": [["C to 1 Ru (×5); H to 1 Ru", 0.0], ["C to 1 Ru (×5); H to 1 Ru", 0.06], ["C to 1 Ru (×3); C to 2 Ru", 0.09], ["C to 1 Ru (×2); C to 2 Ru (×2); H to 1 Ru (×2)", 0.11], ["C to 1 Ru (×4)", 0.32]], "structure_Å": "C1 0.00 0.00 4.23; H2 -1.09 0.12 4.37; H3 0.51 0.69 4.93; H4 0.27 -1.03 4.52; C5 0.41 0.27 2.78; H6 1.50 0.15 2.66; H7 -0.07 -0.53 2.16; C8 -0.01 1.63 2.25; C9 -1.41 1.81 1.94; H10 -2.08 0.95 2.09; C11 -2.03 3.12 1.88; H12 -3.06 3.20 2.26; C13 -1.18 4.30 2.03; H14 -1.69 5.22 2.35; C15 0.24 4.17 2.41; H16 0.58 5.00 3.04; H17 1.08 4.39 1.47; C18 0.69 2.81 2.92; H19 0.48 2.78 4.01; H20 1.78 2.70 2.80; Ru(s) -0.07 1.72 0.08; Ru(s) -2.35 3.14 -0.27; Ru(s) -0.09 4.55 0.13"}, "run_times": ["a search for a fragment's poses with the learned potential PET-MAD (76 atoms): 362 s on 16 vCPUs (AMD EPYC).", "relaxations with a learned potential, and not DFT (76 atoms): 26 s on one shared H100.", "rev-vdW-DF2 relaxation of a slab, 6 runs (56 to 76 atoms): 27 to 433 s each on 16 vCPUs (AMD EPYC, Intel Xeon).", "rev-vdW-DF2 single point on a slab, with a search for lower electronic states, 3 runs (56 to 76 atoms): 19 to 386 s each on 16 vCPUs (AMD EPYC).", "r²SCAN+rVV10 single point on a slab, with a search for lower electronic states, 2 runs (56 to 76 atoms): 107 to 382 s each on 16 vCPUs (AMD EPYC, Intel Xeon).", "optB88-vdW single point on a slab, with a search for lower electronic states, 2 runs (56 to 76 atoms): 51 to 68 s each on 16 vCPUs (AMD EPYC, Intel Xeon).", "RPBE single point on a slab, with a search for lower electronic states, 2 runs (56 to 76 atoms): 29 to 116 s each on 16 vCPUs (AMD EPYC, Intel Xeon).", "rev-vdW-DF2 force constants of an adsorbate by finite differences in the DFT code, 4 runs (76 atoms): 373 to 817 s each on 16 vCPUs (AMD EPYC, Intel Xeon)."]}